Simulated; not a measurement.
{"material": "amorphous Co₇₉B₁₁Si₁₀", "nominal_atomic_percent": {"B": 11.0, "Co": 79.0, "Si": 10.0}, "how_its_cells_were_made": "The learned potential PET-OMat-S 1.0 cooled 4 melts of about 100 atoms (starting temperature 2500 to 2700 K) at 68 to 74 K/ps, with its pressure corrected to DFT's, to 45% of their starting temperature, and then to 300 K in a few ps. VASP, in r²SCAN at one k-point, with collinear spin from a ferromagnetic start, then relaxed each glass's atoms and volume at 0 K. So fast a quench leaves more disorder than a real glass has, and the composition may really crystallise or unmix.", "cell": "Number 2 of 4. One cell's values scatter about the glass's.", "atoms_in_the_cell": {"B": 11, "Co": 79, "Si": 10}, "structure": {"method": "A learned potential's quench, relaxed in r²SCAN by VASP.", "cubic_cell_side_angstrom": 10.123, "positions_angstrom": {"B": [[3.08, 1.56, 7.6], [3.3, 6.28, 9.06], [8.85, 4.25, 0.66], [5.39, 9.01, 9.44], [3.06, 6.27, 3.06], [5.34, 7.59, 6.46], [6.07, 5.18, 3.45], [3.26, 7.59, 1.8], [6.05, 3.97, 8.13], [5.97, 0.49, 6.31], [1.6, 3.06, 4.18]], "Co": [[1.08, 7.38, 7.0], [7.76, 9.37, 3.0], [1.06, 6.43, 9.15], [4.49, 4.59, 9.44], [7.19, 6.73, 6.21], [8.9, 7.59, 2.1], [0.39, 0.29, 6.55], [5.07, 6.7, 2.33], [5.27, 2.42, 2.23], [2.2, 0.38, 4.36], [9.42, 0.54, 8.7], [8.28, 4.4, 7.02], [4.67, 9.29, 5.5], [8.02, 2.59, 8.71], [8.65, 1.41, 2.71], [6.89, 8.27, 0.84], [9.47, 3.63, 2.62], [6.98, 8.9, 5.28], [8.81, 0.13, 4.93], [8.67, 6.49, 0.05], [2.62, 7.95, 10.08], [4.97, 6.94, 10.06], [0.87, 4.71, 7.05], [3.0, 4.22, 5.2], [0.13, 9.67, 2.89], [1.89, 2.25, 6.1], [5.2, 5.96, 7.69], [9.66, 2.48, 7.0], [4.1, 3.45, 7.23], [9.79, 4.25, 9.03], [7.43, 2.8, 0.97], [8.16, 2.55, 5.13], [0.27, 5.66, 1.22], [1.71, 4.57, 2.91], [0.07, 3.99, 5.02], [3.34, 3.42, 1.25], [4.28, 0.39, 3.29], [9.6, 2.17, 0.45], [2.62, 9.91, 6.8], [9.74, 5.87, 3.47], [9.09, 6.37, 7.96], [6.4, 1.01, 4.36], [0.33, 8.32, 0.57], [7.08, 6.98, 3.7], [2.2, 4.37, 8.98], [2.28, 9.53, 1.94], [1.24, 2.04, 8.61], [7.84, 4.86, 4.54], [6.3, 2.43, 6.84], [4.75, 6.23, 4.96], [4.87, 0.67, 8.07], [1.31, 1.88, 2.35], [5.44, 3.33, 4.6], [8.7, 10.03, 0.92], [4.16, 4.63, 3.09], [3.02, 0.02, 9.36], [3.99, 8.18, 8.04], [6.35, 8.97, 7.55], [4.55, 9.02, 1.15], [6.95, 0.42, 9.43], [6.34, 0.5, 1.63], [8.92, 8.55, 6.85], [9.04, 7.97, 4.44], [6.91, 7.14, 8.7], [1.03, 8.61, 4.97], [9.59, 6.2, 5.74], [7.88, 0.67, 6.99], [7.68, 5.3, 1.99], [1.05, 9.06, 8.55], [1.29, 7.33, 2.61], [3.41, 2.4, 9.36], [2.88, 5.73, 0.99], [3.34, 8.19, 3.71], [3.35, 2.49, 3.6], [1.8, 6.22, 4.8], [2.96, 5.78, 7.1], [4.21, 1.49, 5.72], [7.16, 4.81, 9.54], [5.72, 2.51, 9.52]], "Si": [[6.14, 4.67, 6.14], [5.6, 8.71, 3.28], [0.98, 0.49, 0.39], [7.18, 3.17, 3.15], [8.6, 8.6, 9.19], [3.61, 1.13, 1.22], [1.14, 3.61, 0.74], [0.16, 1.67, 4.41], [3.11, 7.74, 5.93], [5.62, 4.56, 1.23]]}}, "density": {"method": "The volume that VASP's r²SCAN gave after the learned potential's quench.", "known_error": "Against 31 measured amorphous metals it was 3% high on average, and its root-mean-square error in a change was 9%.", "g_per_cm3": 8.09}}